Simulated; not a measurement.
{"formula": "RbNaLa2Br8", "space_group": "P2/m", "property": "band gap", "method": {"name": "HSE06, without phonons or spin–orbit coupling, but for the values that name the coupling", "program": "dft"}, "notes": ["The change that spin–orbit coupling makes to the gap is from HSE06 made self-consistent with it."], "values": {"band_gap_eV": 4.76, "gap_type": "direct", "valence_top_at": "Γ", "conduction_bottom_at": "Γ", "least_direct_gap_eV": 4.76, "band_gap_with_spin_orbit_eV": 4.64, "least_direct_gap_with_spin_orbit_eV": 4.64}, "structure": {"cell": {"a": 6.959, "b": 9.167, "c": 7.025, "beta": 93.25}, "sites": [["Rb", "1a", 0, 0, 0], ["Na", "1b", 0, 0.5, 0], ["La", "2l", 0.5, 0.2568, 0.5], ["Br", "2m", 0.2653, 0, 0.6169], ["Br", "2n", 0.2605, 0.5, 0.6445], ["Br", "4o", 0.265, 0.2779, 0.1513]], "relaxed_in": "r²SCAN+rVV10", "starting_structure": "a calculated one from the Alexandria database"}, "ground_state": {"method": "r²SCAN+rVV10", "program": "dft", "energy_above_hull_meV_per_atom": 111, "band_gap_eV": 3.99, "magnetic_order": "none"}, "notes_on_the_results": {"on_the_method": {"known_error": "In our tests on ten ionic halides to which it gave 4 to 6 eV, HSE06 was 1.1 to 2.6 eV narrower than the measured band gap."}}, "run_times": {"this_property": ["HSE06 single point with band energies, 2 runs (12 atoms): 17 s (8 k-points, bands at 6 k-points) and 20 s (12 k-points, bands at 8 k-points) on 16 vCPUs (Intel Xeon).", "r²SCAN+SOC single point with band energies (12 atoms, 16 k-points, with a search for the band edges over many further k-points): 18 s on 16 vCPUs (Intel Xeon).", "HSE06+SOC single point with band energies (12 atoms, 8 k-points, bands at 1 k-point): 82 s on 16 vCPUs (Intel Xeon).", "r²SCAN single point, 2 runs (12 atoms): 16 s (24 k-points) and 28 s (96 k-points) on 4 vCPUs (Intel Xeon).", "r²SCAN single point with band energies, 2 runs (12 atoms, 24 k-points): 12 s (bands at 82 k-points) and 12 s (bands at 49 k-points) on 16 vCPUs (Intel Xeon).", "r²SCAN single point with band energies (12 atoms, 24 k-points, bands at 15 k-points): 16 s on 4 vCPUs (Intel Xeon).", "Together these used 47 vCPU-minutes."]}}